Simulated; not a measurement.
{"formula": "CaLa", "space_group": "Pmmn", "property": "relaxed structure and formation energy", "method": {"name": "r²SCAN", "program": "dft", "known_error": "On alloys and other crystals with few anions or none in our tests, it missed measured formation enthalpies by 0.05 eV per atom and volumes by 1.5% on average. Its competing phases and elements may have used any of our builds. Put on one zero, their energies agreed within 0.13 meV per atom in nine of ten, but about one magnetic run in fifty ended in another state."}, "notes": ["A learned potential took the relaxation's first steps, and DFT finished it. No distortion of lower symmetry was looked for, except any that an order of spins or orbitals brings, so the crystal may be unstable against one.", "The hull is built from a list of measured and predicted phases of these elements, in the same method. Most of those were relaxed by a learned potential and then loosely by DFT, which in a few left the potential's cell as it was.", "The states at the Fermi level are averaged over about 0.1 eV.", "The formation energy is relative to fcc Ca and double hcp La.", "r²SCAN can give a metal moments that are too large, or that the real one lacks, and can choose the wrong order."], "caution": "Some of these results are doubtful; see the notes after them.", "structure": {"origin_choice": 2, "cell": {"a": 3.761, "b": 6.138, "c": 6.958}, "sites": [["Ca", "2a", 0.25, 0.25, 0.0894], ["La", "2b", 0.25, 0.75, 0.4228]], "relaxed_in": "r²SCAN", "before_relaxation": {"source": "a calculated one from the Alexandria database", "space_group": "Pmmn", "origin_choice": 2, "cell": {"a": 3.785, "b": 6.051, "c": 6.772}, "sites": [["Ca", "2a", 0.25, 0.25, 0.0873], ["La", "2b", 0.25, 0.75, 0.4262]]}}, "values": {"formation_energy_eV_per_atom": 0.028, "energy_above_hull_meV_per_atom": 28, "cohesive_energy_eV_per_atom": 2.98, "band_gap_eV": 0.0, "states_at_fermi_level_per_eV_per_atom": 0.84, "unenhanced_sommerfeld_coefficient_mJ_per_K2_per_mol_of_atoms": 1.97, "density_g_per_cm3": 3.7, "volume_Å3_per_atom": 40.16, "magnetic_order": "antiferromagnetic", "kind_of_order_is_decided_in_this_method": true, "net_moment_μB_per_formula_unit": 0.0, "dimensions_of_bonding": 3, "is_polar": false, "nearest_neighbours_Å": {"Ca–Ca": 3.76, "La–La": 3.76}, "neighbours": {"Ca": "6 Ca (2 at 3.76 and 4 at 3.81 Å) and 6 La (2 at 3.85, 2 at 3.88 and 2 at 4.03 Å) [anticuboctahedron]", "La": "6 La at 3.76 Å and 6 Ca (2 at 3.85, 2 at 3.88 and 2 at 4.03 Å) [anticuboctahedron]"}, "lowest_mixture_of_other_formulas": [{"formula": "Ca", "share_of_atoms": 0.5}, {"formula": "La", "share_of_atoms": 0.5}], "energy_above_that_mixture_meV_per_atom": 28}, "notes_on_the_results": {"notes": ["Another structure of this formula, one from Alexandria in space group P4/nmm, lies 13 meV per atom below the crystal. That structure has a formation energy of 0.014 eV per atom and 41.1 Å³ per atom, and is listed with 4 atoms in its primitive cell. On its own mesh of k-points, that structure's gap is zero in r²SCAN.", "In its magnetic order, a distortion strains the crystal by up to 0.4% and shifts atoms by up to 0.02 Å, which is averaged out in the structure that is given."]}, "run_times": {"relaxation_and_ground_state": ["The learned potential PET-MAD, first guess at the structure, which DFT may not use (4 atoms): 15 s on 4 vCPUs (AMD EPYC).", "r²SCAN single point, 10 runs: from 9 s (4 atoms, 224 k-points, light settings) to 53 s (8 atoms, 112 k-points, spin-polarised, light settings) on 4 vCPUs, summing to 3.9 min.", "r²SCAN single point, 7 runs (8 atoms, spin-polarised, light settings): from 10 s (112 k-points) to 23 s (120 k-points) on 16 vCPUs, summing to 2.1 min.", "r²SCAN relaxation, 6 runs (spin-polarised): from 26 s (8 atoms, 112 k-points, 6 steps) to 4.0 min (8 atoms, 672 k-points, 5 steps) on 16 vCPUs (Intel Xeon), summing to 8.0 min.", "r²SCAN single point with band energies (8 atoms, 672 k-points, bands at 204 k-points, spin-polarised): 2.2 min on 16 vCPUs (Intel Xeon).", "Together these used 3.5 vCPU-hours."]}}